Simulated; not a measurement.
{"material": "amorphous SiO₂/largely crystalline HfO₂ with an oxide layer of 75% Ge and 25% Po", "family": "dipole layers between amorphous silica and largely crystalline hafnia", "design": {"dopant": "Po", "codopant": "Ge", "share": 75}, "added_cations_1e14_per_cm2": {"Ge": 5.44, "Po": 1.81}, "method": "Learned potentials made this structure. NEP89 quenched the two films, and PET-MAD relaxed them, and then, with every mass set to 25 u, melted the middle of the stack at 5000 K, held it at 3200 K for 4.5 ps, cooled it to 1400 K in 9 ps and then to 100 K, and relaxed it. r²SCAN at 500 eV (PAW, Γ point, dipole correction) then relaxed it for up to 12 steps, towards 0.12 eV/Å. Atoms tagged 0 stayed where the potentials put them, and those tagged 2 moved as one body. The undoped stacks' and crystalline oxides' values were calculated beforehand in the DFT code, with the same PAW files. A threshold shift is the vacuum step of a blank, which is the same stack with a layer of HfO₂, less this stack's.", "check_against_measurements": "This method missed its check: for six elements, differences between mean shifts were 0.32 V off, where 0.25 was allowed and predicting no change gives 0.44. That supports a large change's direction, and not its size. The other quantities are unchecked. No measured shift was compared for Ge. No measured shift was compared for Po.", "limits": "There is no silicon channel, gate metal or fixed charge, and the layer was put at the interface by hand. The potentials have no explicit long-range electrostatics. PET-MAD's energies favour large dipoles more than r²SCAN's do, so it probably exaggerates differences between layers. The slab's free faces can set its gap. The melt's height is fixed by an assumed volume for each oxide, which the added thickness mostly repeats.", "note": "This is one small glass. Its step scatters from glass to glass by 0.6 to 1.2 V, depending on the layer, so only the mean of many is a prediction. A state's shares are as the DFT code divides it among the atoms, and another division would give other shares.", "zero_of_the_shifts": "The blank only adds HfO₂ to HfO₂, which should shift nothing, yet its vacuum step lies 0.26 ± 0.05 V from that of the stack with no layer, for an unknown cause. So the zero of these shifts is unsure by about that much, and those from the blank were mostly more negative than the measured ones.", "threshold_shift_of_all_cells_V": {"mean": -0.609, "standard_error": 0.074, "cells": 126, "mean_from_the_stack_with_no_layer": -0.348}, "r2SCAN": {"vacuum_step_hafnia_less_silica_eV": -1.607, "slab_gap_eV": 3.705, "highest_filled_state_shares": {"O": 0.95, "Si": 0.0, "Hf": 0.04, "Ge": 0.01, "Po": 0.0}, "lowest_empty_state_shares": {"O": 0.46, "Si": 0.0, "Hf": 0.16, "Ge": 0.01, "Po": 0.36}, "threshold_shift_V": -0.073, "largest_force_left_eV_per_angstrom": 0.115, "dopants": {"Ge": {"effective_coordination_number": 4.16, "oxygen_bond_angstrom": 1.773, "share_of_its_oxygens_on_Si": 0.25, "share_of_its_oxygens_on_Hf": 0.67}, "Po": {"effective_coordination_number": 4.24, "oxygen_bond_angstrom": 2.145, "share_of_its_oxygens_on_Si": 0.4, "share_of_its_oxygens_on_Hf": 0.6}}, "Si_O_Si_bridges": 40, "oxygens_on_one_Si": 16, "O_O_bonds": 0}, "structure_from_the_learned_potentials": {"cell_angstrom": [10.5, 10.5, 29.0], "elements": "O O Si O O Si O Si Si O O O Si O O O O O O O O O O Si O O O O O Si Si O Si Si O O O O Si O O O O Si Si O Si Si Si O O Si Si O Si O O O Si O O O Si O Si O O Si O O O Si O O Hf O O O Hf O Hf O O O O O O Hf O O Hf O O O O O Hf O Hf O Hf O Hf O Hf Hf O Hf Hf Hf O Hf O O Hf O O Hf O Hf O Hf O O O O O O O O Hf Hf O Hf O O O O Hf O Hf O O O O Ge O O Po O O O Ge O O O O O Ge Ge Ge O O O Ge O O Po", "tags": "101110010000011110111100011001100101111000100010100000101101001000011010121221211211122112111121122211222212222121212122112212211112111222211212111111111111111111111111", "positions_angstrom": [[6.958, 7.262, 11.25], [4.267, 9.809, 8.639], [3.592, 2.79, 14.048], [9.424, 3.99, 13.563], [4.194, 2.396, 17.484], [1.011, 0.326, 6.591], [6.202, 9.382, 6.718], [7.604, 0.424, 12.001], [4.406, 6.244, 7.06], [1.91, 1.123, 5.49], [3.037, 5.492, 7.451], [6.726, 3.792, 5.03], [10.164, 8.204, 6.479], [1.015, 6.221, 9.882], [10.323, 9.042, 12.129], [2.401, 2.373, 15.092], [0.993, 1.109, 12.546], [7.624, 4.59, 7.449], [2.08, 8.666, 9.954], [6.234, 0.277, 12.843], [2.623, 9.407, 12.867], [2.816, 0.618, 10.389], [8.337, 10.475, 7.709], [10.288, 6.881, 9.02], [7.386, 8.302, 8.757], [1.917, 3.869, 9.18], [7.882, 9.712, 10.953], [5.408, 3.419, 7.312], [9.9, 5.67, 8.014], [9.268, 3.749, 15.163], [6.293, 6.984, 12.713], [10.489, 1.35, 7.297], [3.357, 1.663, 6.017], [1.712, 4.803, 10.446], [8.288, 2.269, 6.377], [0.829, 4.045, 11.544], [3.068, 5.417, 11.084], [10.408, 4.644, 15.921], [7.862, 8.202, 10.315], [9.252, 4.658, 5.527], [2.946, 2.609, 7.298], [0.332, 9.541, 5.866], [8.001, 6.001, 19.262], [2.288, 4.052, 7.626], [7.985, 3.82, 6.058], [8.599, 2.178, 9.013], [7.966, 3.021, 10.268], [4.647, 9.438, 7.097], [2.722, 9.951, 9.223], [0.233, 6.815, 5.844], [1.908, 10.267, 7.816], [6.268, 4.406, 8.302], [8.918, 1.454, 7.615], [4.84, 5.424, 5.694], [1.124, 4.688, 16.948], [10.433, 8.205, 8.093], [5.321, 9.97, 17.944], [6.612, 3.784, 9.734], [7.622, 9.087, 7.372], [9.287, 7.406, 10.17], [4.16, 0.255, 6.244], [5.475, 5.844, 8.269], [9.931, 4.663, 12.182], [4.175, 7.852, 6.85], [10.364, 5.351, 6.482], [8.543, 8.26, 6.319], [1.026, 4.237, 6.625], [3.692, 5.49, 12.603], [3.73, 1.631, 12.906], [4.233, 2.712, 5.1], [7.534, 1.858, 11.289], [5.255, 3.833, 5.716], [8.251, 8.895, 19.351], [6.689, 0.726, 23.909], [6.327, 9.614, 19.668], [6.692, 4.225, 23.919], [1.438, 0.724, 23.91], [8.763, 0.503, 13.171], [2.733, 9.466, 23.541], [8.422, 0.198, 17.453], [6.008, 6.038, 19.35], [9.459, 2.473, 22.15], [5.297, 0.796, 20.353], [9.651, 2.124, 18.801], [10.447, 10.007, 14.9], [9.13, 7.725, 23.962], [6.737, 5.972, 21.958], [3.861, 8.315, 14.335], [5.465, 4.17, 20.266], [6.734, 9.475, 21.952], [1.905, 5.674, 19.884], [7.936, 0.722, 20.092], [7.789, 4.087, 15.775], [5.059, 6.872, 15.259], [6.738, 2.482, 21.956], [3.292, 8.22, 16.432], [8.788, 0.434, 15.603], [1.486, 5.97, 21.958], [2.736, 2.469, 23.543], [6.69, 7.726, 23.911], [4.39, 2.461, 19.528], [7.238, 9.35, 15.194], [7.985, 9.472, 23.536], [4.206, 9.468, 22.15], [0.072, 0.723, 22.436], [7.986, 2.471, 23.54], [5.356, 8.271, 13.068], [7.986, 5.972, 23.543], [2.734, 5.967, 23.545], [0.071, 7.722, 22.437], [3.879, 7.719, 23.968], [1.104, 2.502, 19.748], [3.884, 4.218, 23.97], [2.441, 0.289, 16.994], [5.32, 7.72, 22.44], [0.717, 5.719, 18.184], [4.208, 5.97, 22.157], [6.133, 3.182, 16.447], [1.437, 7.719, 23.913], [0.074, 4.223, 22.44], [2.774, 3.821, 19.837], [1.481, 9.497, 19.855], [9.13, 0.72, 23.961], [9.457, 9.474, 22.144], [2.547, 5.164, 16.386], [3.878, 0.714, 23.963], [1.488, 2.479, 21.956], [2.672, 1.247, 19.586], [0.296, 4.269, 20.372], [6.876, 1.378, 15.422], [9.345, 7.315, 18.654], [5.325, 4.222, 22.444], [1.411, 3.087, 17.575], [4.111, 6.288, 16.971], [3.622, 6.242, 18.988], [4.21, 2.472, 22.156], [1.484, 9.47, 21.954], [9.134, 4.22, 23.963], [5.32, 0.72, 22.438], [0.221, 0.626, 20.353], [7.074, 7.412, 15.78], [1.441, 4.222, 23.918], [5.464, 4.811, 17.463], [9.458, 5.972, 22.154], [5.282, 5.7, 12.509], [6.059, 0.075, 14.564], [0.063, 9.474, 18.443], [2.939, 6.744, 13.351], [7.928, 2.797, 19.849], [4.474, 10.152, 15.053], [8.776, 7.316, 16.804], [10.267, 6.224, 12.408], [9.268, 0.122, 18.97], [7.361, 6.752, 13.906], [6.515, 2.453, 18.416], [3.09, 8.955, 19.005], [0.582, 7.594, 20.187], [9.591, 2.205, 15.482], [3.682, 9.601, 17.479], [2.646, 1.999, 16.759], [10.447, 10.4, 13.225], [5.621, 7.817, 20.297], [8.856, 4.159, 11.011], [3.196, 4.154, 13.315], [2.613, 0.55, 12.128], [5.995, 7.231, 17.643], [4.928, 3.062, 14.888], [1.31, 7.716, 11.787]]}, "structure_after_r2SCAN": {"cell_angstrom": [10.5, 10.5, 29.0], "elements": "O O Si O O Si O Si Si O O O Si O O O O O O O O O O Si O O O O O Si Si O Si Si O O O O Si O O O O Si Si O Si Si Si O O Si Si O Si O O O Si O O O Si O Si O O Si O O O Si O O Hf O O O Hf O Hf O O O O O O Hf O O Hf O O O O O Hf O Hf O Hf O Hf O Hf Hf O Hf Hf Hf O Hf O O Hf O O Hf O Hf O Hf O O O O O O O O Hf Hf O Hf O O O O Hf O Hf O O O O Ge O O Po O O O Ge O O O O O Ge Ge Ge O O O Ge O O Po", "tags": "101110010000011110111100011001100101111000100010100000101101001000011010121221211211122112111121122211222212222121212122112212211112111222211212111111111111111111111111", "positions_angstrom": [[6.98, 7.228, 11.188], [4.267, 9.809, 8.639], [3.693, 2.755, 13.951], [9.453, 3.93, 13.502], [4.297, 2.318, 17.365], [1.011, 0.326, 6.591], [6.202, 9.382, 6.718], [7.637, 0.426, 11.976], [4.406, 6.244, 7.06], [1.91, 1.123, 5.49], [3.037, 5.492, 7.451], [6.726, 3.792, 5.03], [10.164, 8.204, 6.479], [1.02, 6.216, 9.867], [10.409, 9.048, 12.046], [2.513, 2.294, 14.982], [1.057, 1.102, 12.539], [7.624, 4.59, 7.449], [2.115, 8.625, 9.935], [6.278, 0.25, 12.82], [2.693, 9.386, 12.824], [2.797, 0.6, 10.358], [8.337, 10.475, 7.709], [10.288, 6.881, 9.02], [7.386, 8.302, 8.757], [1.915, 3.85, 9.172], [7.911, 9.709, 10.937], [5.408, 3.419, 7.312], [9.9, 5.67, 8.014], [9.353, 3.675, 15.098], [6.339, 6.932, 12.65], [10.489, 1.35, 7.297], [3.357, 1.663, 6.017], [1.712, 4.795, 10.422], [8.288, 2.269, 6.377], [0.844, 4.017, 11.514], [3.068, 5.421, 11.045], [10.532, 4.564, 15.796], [7.882, 8.205, 10.298], [9.252, 4.658, 5.527], [2.946, 2.609, 7.298], [0.332, 9.541, 5.866], [8.154, 5.904, 19.112], [2.288, 4.052, 7.626], [7.985, 3.82, 6.058], [8.599, 2.178, 9.013], [7.968, 3.028, 10.256], [4.647, 9.438, 7.097], [2.724, 9.931, 9.206], [0.233, 6.815, 5.844], [1.908, 10.267, 7.816], [6.268, 4.406, 8.302], [8.918, 1.454, 7.615], [4.84, 5.424, 5.694], [1.247, 4.599, 16.82], [10.433, 8.205, 8.093], [5.473, 9.885, 17.783], [6.608, 3.783, 9.735], [7.622, 9.087, 7.372], [9.314, 7.418, 10.178], [4.16, 0.255, 6.244], [5.475, 5.844, 8.269], [9.952, 4.645, 12.146], [4.175, 7.852, 6.85], [10.364, 5.351, 6.482], [8.543, 8.26, 6.319], [1.026, 4.237, 6.625], [3.72, 5.468, 12.548], [3.82, 1.615, 12.793], [4.233, 2.712, 5.1], [7.555, 1.868, 11.289], [5.255, 3.833, 5.716], [8.413, 8.772, 19.264], [6.833, 0.619, 23.767], [6.478, 9.512, 19.517], [6.836, 4.118, 23.777], [1.582, 0.617, 23.767], [8.816, 0.487, 13.124], [2.877, 9.359, 23.398], [8.523, 0.078, 17.394], [6.168, 5.939, 19.231], [9.603, 2.367, 22.008], [5.436, 0.689, 20.208], [9.768, 2.031, 18.698], [10.511, 9.921, 14.821], [9.274, 7.619, 23.819], [6.881, 5.865, 21.815], [3.93, 8.28, 14.259], [5.615, 4.062, 20.13], [6.878, 9.368, 21.81], [2.03, 5.581, 19.756], [8.061, 0.614, 19.988], [7.896, 4.05, 15.729], [5.148, 6.825, 15.16], [6.882, 2.375, 21.813], [3.372, 8.136, 16.338], [8.875, 0.354, 15.551], [1.63, 5.863, 21.815], [2.88, 2.362, 23.401], [6.834, 7.62, 23.768], [4.51, 2.359, 19.41], [7.325, 9.27, 15.109], [8.129, 9.365, 23.393], [4.35, 9.361, 22.008], [0.216, 0.616, 22.293], [8.13, 2.365, 23.397], [5.428, 8.236, 13.011], [8.13, 5.866, 23.4], [2.878, 5.86, 23.402], [0.215, 7.616, 22.294], [4.023, 7.613, 23.825], [1.216, 2.407, 19.604], [4.028, 4.111, 23.827], [2.547, 0.207, 16.886], [5.464, 7.613, 22.297], [0.83, 5.625, 18.052], [4.352, 5.863, 22.014], [6.234, 3.112, 16.348], [1.581, 7.612, 23.77], [0.218, 4.116, 22.298], [2.898, 3.724, 19.704], [1.638, 9.4, 19.712], [9.274, 0.613, 23.818], [9.601, 9.367, 22.002], [2.672, 5.074, 16.261], [4.022, 0.608, 23.82], [1.632, 2.372, 21.814], [2.786, 1.145, 19.455], [0.417, 4.168, 20.228], [6.962, 1.304, 15.387], [9.523, 7.2, 18.508], [5.469, 4.115, 22.301], [1.522, 3.007, 17.449], [4.219, 6.207, 16.871], [3.731, 6.171, 18.873], [4.354, 2.365, 22.014], [1.628, 9.364, 21.811], [9.277, 4.114, 23.821], [5.463, 0.613, 22.295], [0.331, 0.501, 20.208], [7.186, 7.326, 15.693], [1.585, 4.115, 23.776], [5.571, 4.737, 17.359], [9.602, 5.866, 22.011], [5.307, 5.669, 12.438], [6.142, 0.006, 14.533], [0.209, 9.346, 18.306], [2.973, 6.729, 13.289], [8.047, 2.658, 19.717], [4.551, 10.106, 15.022], [8.909, 7.247, 16.678], [10.329, 6.196, 12.372], [9.405, -0.028, 18.891], [7.429, 6.664, 13.81], [6.643, 2.36, 18.29], [3.258, 8.892, 18.88], [0.744, 7.483, 20.05], [9.661, 2.131, 15.43], [3.824, 9.536, 17.339], [2.753, 1.912, 16.644], [10.496, 10.376, 13.16], [5.772, 7.721, 20.158], [8.87, 4.172, 10.972], [3.248, 4.128, 13.261], [2.661, 0.528, 12.096], [6.125, 7.142, 17.528], [5.04, 3.023, 14.77], [1.363, 7.698, 11.744]]}, "run_times": ["melt and quench of 2 cells with the learned potential PET-MAD, 64 runs (168 atoms): 3,401 to 5,595 s each on 4 vCPUs (AMD EPYC, Intel Xeon).", "r²SCAN relaxation, 128 runs (168 atoms): 415 to 2,333 s each on 16 vCPUs (AMD EPYC, Intel Xeon).", "HSE06 single point, 4 runs (168 atoms): 967 to 1,011 s each on 16 vCPUs (AMD EPYC)."]}